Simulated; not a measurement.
{"material": "amorphous LaPO₄ on Ge", "family": "amorphous insulators on silicon, germanium and other cubic channels", "design": {"channel": "Ge", "host": "La", "guest": "P", "share": 0.5, "nitrogen": 0}, "what": "one periodic stack of amorphous LaPO₄ and Ge(001), with two interfaces", "formula": "La21Ge88O100P21", "method": "A stack is periodic, with two abrupt interfaces on Ge(001), and has no native oxide, interlayer, hydrogen or fixed charge. The insulator has just enough extra anions to take the electrons of the faces' cut bonds. The insulator was melted and quenched between the faces by the learned potential PET-MAD, with every mass set to 25 u, under restraints that keep the channel whole, its back bonds free of anions, the anions apart and the film unpolarised. Then r²SCAN relaxed it for up to about eight steps at one k-point, with the channel's inner planes held, and lined up the two sides by the potentials at their atoms. The insulator's edges are medians over 6 cells of the glass alone, which PET-MAD quenched and r²SCAN relaxed. They are from PBE0 with 1/ε∞ of exact exchange, in one snapshot of PET-MAD's zero-point and 300 K vibrations. The channel's edges are HSE06's at r²SCAN's lattice, with the valence edge raised as spin–orbit coupling raises r²SCAN's. The code is our DFT code, but for the channel's lattice and spin–orbit shift and the glass's ε∞, which are VASP's.", "check_against_measurements": {"summary": "This method failed its check, against internal photoemission from one group on 12 channels and photoemission from seven groups on silicon. Between channels, a change in the insulator's conduction edge over the channel's valence edge was 0.68 eV off (root mean square), where 0.5 was allowed and predicting no change gives 0.70. A change of insulator was 0.69 eV off for electrons, against 0.64, and 0.87 for holes, against 0.92. Without silica, both were about twice as far off as predicting no change. Against internal photoemission, the conduction edges of insulators other than silica lay 0.5 eV too low on silicon, on average, and 0.5 eV too high on germanium. Barriers for holes were 0.7 eV too high on average, and Al₂O₃'s and HfO₂'s on silicon 0.9 to 2.3 eV too high. Nine of the alloy channels weren't compared, SiGe among them. The channel's gap, which the barrier for electrons subtracts, is unchecked, as are the density, the permittivity and the bonds.", "properties": {}}, "caveats": ["The potential feels no long-range field, and it sets where the ions near the interface end up, and so the interface's dipole. Melting eight pairs again in r²SCAN moved their mean barriers by up to 0.7 eV, and the standard errors leave that out.", "A stack has a gap if r²SCAN gives it over 0.3 eV at its one k-point. The others are averaged in, and the mean is unsound if they are the majority.", "By our own rule, a cell is partly crystallised if its cations' strongest Bragg peak is over half a perfect crystal's. Glassy ones have 0.15 to 0.4 of it, and some lie between.", "The hybrid's gaps of these glasses can miss those of real films by about 2 eV either way. Silica's is 9.9 eV against a measured 8.9 (Afanas'ev and Stesmans, 2000)."], "against_photoemission": "This very pair wasn't compared. In the check's Hf₂La₂O₇ on Ge, the insulator's conduction edge over the channel's valence edge is 0.71 eV above one group's measured value, and the barrier for holes is 0.65 eV below what follows from that group's gap of the insulator. This design may miss by another amount.", "this_stack": {"electron_barrier_ev": 4.015, "hole_barrier_ev": 2.865, "r2scan_gap_at_one_k_point_ev": 0.186}, "mean_of_all_stacks": {"electron_barrier_ev": 3.884, "hole_barrier_ev": 2.993, "percent_with_a_gap": 90.0}, "partly_crystallised": false, "strongest_bragg_peak_of_the_cations": 0.189, "mean_atom_of_the_channel_faces": {"bonds_to_insulator_anions": 2.0, "bonds_to_insulator_cations": 0.0, "bonds_along_the_face": 0.0, "share_with_under_four_bonds": 0.0}, "largest_force_left_ev_angstrom": 0.051, "quench_ps": 14.1, "structure_from_learned_potential": {"lattice_angstrom": [[11.361, 0.0, 0.0], [0.0, 11.361, 0.0], [0.0, 0.0, 33.129]], "sites_fractional": [["Ge", 0.9883, 0.9928, 0.4199], ["Ge", 0.2833, 0.268, 0.4291], ["Ge", 0.9825, 0.4594, 0.4321], ["Ge", 0.2758, 0.7599, 0.4312], ["Ge", 0.5075, 0.9583, 0.4364], ["Ge", 0.7652, 0.2563, 0.4271], ["Ge", 0.4834, 0.4803, 0.4268], ["Ge", 0.7989, 0.7732, 0.4323], ["Ge", 0.1286, 0.3659, 0.3871], ["Ge", 0.3915, 0.1117, 0.3922], ["Ge", 0.1382, 0.8724, 0.3868], ["Ge", 0.3692, 0.6163, 0.3854], ["Ge", 0.6267, 0.3716, 0.3863], ["Ge", 0.8706, 0.1264, 0.3808], ["Ge", 0.6379, 0.8634, 0.3875], ["Ge", 0.8882, 0.6168, 0.3897], ["Ge", 0.0026, 0.249, 0.3423], ["Ge", 0.2562, 0.0034, 0.3449], ["Ge", 0.0052, 0.7488, 0.3449], ["Ge", 0.2444, 0.4968, 0.3431], ["Ge", 0.5019, 0.245, 0.345], ["Ge", 0.7464, 0.9964, 0.3423], ["Ge", 0.5002, 0.7447, 0.3448], ["Ge", 0.7504, 0.5032, 0.3452], ["Ge", 0.125, 0.125, 0.3001], ["Ge", 0.375, 0.375, 0.3001], ["Ge", 0.125, 0.625, 0.3001], ["Ge", 0.375, 0.875, 0.3001], ["Ge", 0.625, 0.125, 0.3001], ["Ge", 0.875, 0.375, 0.3001], ["Ge", 0.625, 0.625, 0.3001], ["Ge", 0.875, 0.875, 0.3001], ["Ge", 0.0, 0.0, 0.2572], ["Ge", 0.25, 0.25, 0.2572], ["Ge", 0.0, 0.5, 0.2572], ["Ge", 0.25, 0.75, 0.2572], ["Ge", 0.5, 0.0, 0.2572], ["Ge", 0.75, 0.25, 0.2572], ["Ge", 0.5, 0.5, 0.2572], ["Ge", 0.75, 0.75, 0.2572], ["Ge", 0.125, 0.375, 0.2143], ["Ge", 0.375, 0.125, 0.2143], ["Ge", 0.125, 0.875, 0.2143], ["Ge", 0.375, 0.625, 0.2143], ["Ge", 0.625, 0.375, 0.2143], ["Ge", 0.875, 0.125, 0.2143], ["Ge", 0.625, 0.875, 0.2143], ["Ge", 0.875, 0.625, 0.2143], ["Ge", 0.0, 0.25, 0.1715], ["Ge", 0.25, 0.0, 0.1715], ["Ge", 0.0, 0.75, 0.1715], ["Ge", 0.25, 0.5, 0.1715], ["Ge", 0.5, 0.25, 0.1715], ["Ge", 0.75, 0.0, 0.1715], ["Ge", 0.5, 0.75, 0.1715], ["Ge", 0.75, 0.5, 0.1715], ["Ge", 0.125, 0.125, 0.1286], ["Ge", 0.375, 0.375, 0.1286], ["Ge", 0.125, 0.625, 0.1286], ["Ge", 0.375, 0.875, 0.1286], ["Ge", 0.625, 0.125, 0.1286], ["Ge", 0.875, 0.375, 0.1286], ["Ge", 0.625, 0.625, 0.1286], ["Ge", 0.875, 0.875, 0.1286], ["Ge", 0.0067, 0.992, 0.0876], ["Ge", 0.2467, 0.26, 0.0856], ["Ge", 0.9942, 0.5076, 0.0834], ["Ge", 0.2576, 0.7444, 0.0841], ["Ge", 0.5001, 0.998, 0.0865], ["Ge", 0.7551, 0.2503, 0.0851], ["Ge", 0.5032, 0.4957, 0.0833], ["Ge", 0.7527, 0.7497, 0.0844], ["Ge", 0.1185, 0.3837, 0.0415], ["Ge", 0.3852, 0.1388, 0.0475], ["Ge", 0.1353, 0.8772, 0.0436], ["Ge", 0.3751, 0.6134, 0.039], ["Ge", 0.6436, 0.3839, 0.0395], ["Ge", 0.8839, 0.1161, 0.0476], ["Ge", 0.6168, 0.8656, 0.044], ["Ge", 0.8881, 0.6465, 0.0363], ["Ge", 0.012, 0.2305, 0.0044], ["Ge", 0.2404, 0.034, 0.0071], ["Ge", 0.0438, 0.7555, 0.9907], ["Ge", 0.2268, 0.5137, 0.9938], ["Ge", 0.5425, 0.2247, 0.0035], ["Ge", 0.751, 0.9946, 0.0081], ["Ge", 0.5045, 0.7345, 0.9964], ["Ge", 0.7366, 0.5453, 0.9952], ["O", 0.9847, 0.6831, 0.6874], ["La", 0.7506, 0.6137, 0.8225], ["O", 0.5003, 0.2414, 0.9537], ["O", 0.3196, 0.3146, 0.8733], ["La", 0.7742, 0.5503, 0.6138], ["O", 0.7981, 0.9282, 0.9641], ["La", 0.0278, 0.7534, 0.7528], ["O", 0.5652, 0.1213, 0.6444], ["O", 0.0969, 0.9714, 0.7796], ["P", 0.3141, 0.5567, 0.5663], ["O", 0.6418, 0.1034, 0.9921], ["P", 0.2484, 0.4786, 0.762], ["O", 0.2465, 0.4426, 0.556], ["O", 0.3024, 0.0287, 0.6588], ["O", 0.8928, 0.8933, 0.4458], ["O", 0.3082, 0.5853, 0.7415], ["La", 0.5316, 0.7218, 0.5041], ["O", 0.0241, 0.1425, 0.6317], ["O", 0.6503, 0.8586, 0.8921], ["P", 0.5619, 0.4458, 0.7641], ["O", 0.6185, 0.6355, 0.98], ["La", 0.1962, 0.1978, 0.5894], ["O", 0.1541, 0.647, 0.978], ["O", 0.9842, 0.3332, 0.7593], ["O", 0.851, 0.2617, 0.6128], ["La", 0.3813, 0.2177, 0.682], ["La", 0.7113, 0.0698, 0.5229], ["P", 0.5334, 0.15, 0.6006], ["O", 0.6666, 0.9233, 0.7546], ["P", 0.7885, 0.9042, 0.7726], ["O", 0.818, 0.9629, 0.8131], ["O", 0.8518, 0.6796, 0.8986], ["P", 0.4084, 0.9763, 0.7469], ["P", 0.1458, 0.0057, 0.7382], ["O", 0.7822, 0.6745, 0.5559], ["La", 0.7045, 0.0647, 0.7026], ["O", 0.6328, 0.4584, 0.7205], ["O", 0.5621, 0.6054, 0.6673], ["O", 0.22, 0.2087, 0.476], ["O", 0.284, 0.4701, 0.8056], ["O", 0.9919, 0.5063, 0.9139], ["La", 0.4187, 0.7398, 0.7938], ["O", 0.5517, 0.5701, 0.4618], ["O", 0.4286, 0.0938, 0.8855], ["O", 0.1337, 0.8997, 0.7115], ["O", 0.2227, 0.9638, 0.5933], ["O", 0.8241, 0.7726, 0.7739], ["P", 0.1545, 0.0898, 0.4846], ["O", 0.8994, 0.5351, 0.7753], ["O", 0.8075, 0.4751, 0.8743], ["P", 0.8665, 0.5493, 0.9082], ["P", 0.9973, 0.4482, 0.783], ["La", 0.0631, 0.3191, 0.6911], ["O", 0.2568, 0.435, 0.9501], ["O", 0.3819, 0.3743, 0.4488], ["O", 0.9238, 0.2653, 0.9644], ["O", 0.8068, 0.2531, 0.8259], ["O", 0.8137, 0.0477, 0.635], ["P", 0.0118, 0.5829, 0.6583], ["La", 0.0524, 0.5285, 0.5429], ["O", 0.252, 0.3662, 0.7369], ["P", 0.8968, 0.2986, 0.569], ["O", 0.5641, 0.5735, 0.7813], ["P", 0.5724, 0.4744, 0.677], ["O", 0.4118, 0.2065, 0.6022], ["O", 0.4212, 0.8828, 0.6192], ["O", 0.9801, 0.0904, 0.8657], ["O", 0.7632, 0.094, 0.9022], ["La", 0.9524, 0.1267, 0.789], ["O", 0.4045, 0.8523, 0.7295], ["O", 0.1069, 0.862, 0.8635], ["O", 0.2103, 0.7631, 0.8027], ["O", 0.1399, 0.1467, 0.9875], ["O", 0.1267, 0.0834, 0.5294], ["O", 0.5779, 0.9486, 0.4835], ["O", 0.0174, 0.6923, 0.8253], ["O", 0.5167, 0.0273, 0.5734], ["O", 0.4415, 0.8018, 0.8679], ["O", 0.4497, 0.4202, 0.6802], ["O", 0.9734, 0.735, 0.5235], ["O", 0.0293, 0.4227, 0.826], ["O", 0.2834, 0.0461, 0.7413], ["O", 0.1469, 0.1729, 0.8263], ["La", 0.1765, 0.4602, 0.8769], ["O", 0.357, 0.5531, 0.61], ["La", 0.8636, 0.2648, 0.8994], ["O", 0.2199, 0.2757, 0.652], ["O", 0.6543, 0.4126, 0.6477], ["P", 0.4781, 0.8926, 0.5764], ["O", 0.795, 0.5051, 0.947], ["O", 0.611, 0.7809, 0.8223], ["O", 0.4214, 0.9676, 0.7925], ["O", 0.8189, 0.8905, 0.535], ["O", 0.9253, 0.4774, 0.6656], ["O", 0.4159, 0.8283, 0.4451], ["O", 0.7705, 0.7289, 0.4848], ["La", 0.379, 0.1771, 0.8289], ["O", 0.6795, 0.3948, 0.7898], ["P", 0.5752, 0.7705, 0.8681], ["O", 0.9823, 0.6168, 0.6138], ["O", 0.2171, 0.6562, 0.5623], ["P", 0.6987, 0.2554, 0.7989], ["O", 0.5849, 0.8173, 0.5724], ["O", 0.7043, 0.1717, 0.4648], ["O", 0.0421, 0.5026, 0.4771], ["O", 0.4181, 0.5862, 0.5391], ["P", 0.8935, 0.1517, 0.6408], ["O", 0.1925, 0.067, 0.8919], ["O", 0.4346, 0.797, 0.9559], ["La", 0.585, 0.0401, 0.9219], ["O", 0.205, 0.6708, 0.8711], ["O", 0.1081, 0.5177, 0.7606], ["O", 0.4888, 0.0655, 0.7258], ["O", 0.843, 0.4219, 0.5631], ["O", 0.1379, 0.5364, 0.6648], ["O", 0.6024, 0.6428, 0.8778], ["O", 0.0304, 0.3214, 0.571], ["P", 0.2848, 0.924, 0.6319], ["La", 0.1749, 0.8441, 0.531], ["La", 0.8789, 0.9068, 0.9001], ["P", 0.8409, 0.7616, 0.5267], ["O", 0.0905, 0.123, 0.7259], ["O", 0.2413, 0.8083, 0.6481], ["O", 0.8719, 0.9669, 0.7408], ["O", 0.0452, 0.8387, 0.9467], ["O", 0.8713, 0.3572, 0.4467], ["O", 0.087, 0.2584, 0.8945], ["O", 0.5864, 0.2121, 0.8175], ["O", 0.7328, 0.1948, 0.7593], ["O", 0.625, 0.2063, 0.5746], ["O", 0.2245, 0.9816, 0.4726], ["O", 0.3905, 0.8649, 0.5432], ["O", 0.8654, 0.2053, 0.5393], ["O", 0.2247, 0.7249, 0.4786], ["O", 0.8743, 0.2, 0.6838], ["La", 0.3356, 0.6359, 0.6701], ["P", 0.1314, 0.7469, 0.8412], ["La", 0.305, 0.2211, 0.9328], ["O", 0.0366, 0.0927, 0.4598], ["P", 0.1055, 0.1442, 0.8693], ["La", 0.2703, 0.8595, 0.9147], ["O", 0.3143, 0.0095, 0.9617]]}, "structure_after_r2scan": {"lattice_angstrom": [[11.361, 0.0, 0.0], [0.0, 11.361, 0.0], [0.0, 0.0, 33.129]], "sites_fractional": [["Ge", 0.9848, 0.9975, 0.4184], ["Ge", 0.2799, 0.2756, 0.4291], ["Ge", 0.9729, 0.4661, 0.4339], ["Ge", 0.2664, 0.7645, 0.4284], ["Ge", 0.4937, 0.9616, 0.4363], ["Ge", 0.7571, 0.2582, 0.4278], ["Ge", 0.4805, 0.488, 0.4275], ["Ge", 0.7938, 0.7819, 0.431], ["Ge", 0.1225, 0.3727, 0.3885], ["Ge", 0.3856, 0.1176, 0.3921], ["Ge", 0.1336, 0.8781, 0.3842], ["Ge", 0.3669, 0.6208, 0.384], ["Ge", 0.6229, 0.3764, 0.3858], ["Ge", 0.8649, 0.1306, 0.3803], ["Ge", 0.6318, 0.871, 0.3879], ["Ge", 0.8829, 0.6215, 0.3896], ["Ge", 0.0025, 0.2508, 0.3429], ["Ge", 0.2567, 0.0062, 0.3442], ["Ge", 0.0032, 0.7487, 0.3445], ["Ge", 0.2432, 0.4964, 0.3432], ["Ge", 0.5011, 0.246, 0.345], ["Ge", 0.7448, 0.9968, 0.3422], ["Ge", 0.5014, 0.7468, 0.3447], ["Ge", 0.7502, 0.504, 0.345], ["Ge", 0.125, 0.125, 0.3001], ["Ge", 0.375, 0.375, 0.3001], ["Ge", 0.125, 0.625, 0.3001], ["Ge", 0.375, 0.875, 0.3001], ["Ge", 0.625, 0.125, 0.3001], ["Ge", 0.875, 0.375, 0.3001], ["Ge", 0.625, 0.625, 0.3001], ["Ge", 0.875, 0.875, 0.3001], ["Ge", 0.0, 0.0, 0.2572], ["Ge", 0.25, 0.25, 0.2572], ["Ge", 0.0, 0.5, 0.2572], ["Ge", 0.25, 0.75, 0.2572], ["Ge", 0.5, 0.0, 0.2572], ["Ge", 0.75, 0.25, 0.2572], ["Ge", 0.5, 0.5, 0.2572], ["Ge", 0.75, 0.75, 0.2572], ["Ge", 0.125, 0.375, 0.2143], ["Ge", 0.375, 0.125, 0.2143], ["Ge", 0.125, 0.875, 0.2143], ["Ge", 0.375, 0.625, 0.2143], ["Ge", 0.625, 0.375, 0.2143], ["Ge", 0.875, 0.125, 0.2143], ["Ge", 0.625, 0.875, 0.2143], ["Ge", 0.875, 0.625, 0.2143], ["Ge", 0.0, 0.25, 0.1715], ["Ge", 0.25, 0.0, 0.1715], ["Ge", 0.0, 0.75, 0.1715], ["Ge", 0.25, 0.5, 0.1715], ["Ge", 0.5, 0.25, 0.1715], ["Ge", 0.75, 0.0, 0.1715], ["Ge", 0.5, 0.75, 0.1715], ["Ge", 0.75, 0.5, 0.1715], ["Ge", 0.125, 0.125, 0.1286], ["Ge", 0.375, 0.375, 0.1286], ["Ge", 0.125, 0.625, 0.1286], ["Ge", 0.375, 0.875, 0.1286], ["Ge", 0.625, 0.125, 0.1286], ["Ge", 0.875, 0.375, 0.1286], ["Ge", 0.625, 0.625, 0.1286], ["Ge", 0.875, 0.875, 0.1286], ["Ge", 0.0017, 0.9949, 0.0882], ["Ge", 0.2437, 0.2609, 0.0861], ["Ge", 0.9919, 0.509, 0.0842], ["Ge", 0.2545, 0.7458, 0.0841], ["Ge", 0.4965, 0.0007, 0.0877], ["Ge", 0.7501, 0.2522, 0.0853], ["Ge", 0.4986, 0.4995, 0.0827], ["Ge", 0.7523, 0.7491, 0.0857], ["Ge", 0.113, 0.3833, 0.042], ["Ge", 0.3754, 0.1345, 0.0475], ["Ge", 0.1244, 0.8742, 0.0443], ["Ge", 0.371, 0.6195, 0.0366], ["Ge", 0.6339, 0.3815, 0.0386], ["Ge", 0.8752, 0.1154, 0.0477], ["Ge", 0.6153, 0.8671, 0.0474], ["Ge", 0.8811, 0.6431, 0.0362], ["Ge", 0.9991, 0.2328, 0.0056], ["Ge", 0.2249, 0.0322, 0.0087], ["Ge", 0.0327, 0.7548, 0.9907], ["Ge", 0.2172, 0.5143, 0.9936], ["Ge", 0.5286, 0.2217, 0.0035], ["Ge", 0.74, 0.9944, 0.0087], ["Ge", 0.5086, 0.7459, 0.9976], ["Ge", 0.7275, 0.5424, 0.9961], ["O", 0.9507, 0.6801, 0.6874], ["La", 0.7124, 0.5997, 0.8215], ["O", 0.4784, 0.229, 0.9541], ["O", 0.2915, 0.2991, 0.8733], ["La", 0.7369, 0.5641, 0.6143], ["O", 0.771, 0.9175, 0.9652], ["La", 0.984, 0.753, 0.7531], ["O", 0.5212, 0.1349, 0.6475], ["O", 0.0555, 0.9688, 0.78], ["P", 0.2875, 0.5725, 0.5618], ["O", 0.6289, 0.1018, 0.9941], ["P", 0.2128, 0.4728, 0.76], ["O", 0.2185, 0.4588, 0.5538], ["O", 0.2466, 0.0268, 0.6554], ["O", 0.895, 0.8952, 0.4451], ["O", 0.2728, 0.5769, 0.7384], ["La", 0.5205, 0.7284, 0.5062], ["O", 0.9755, 0.1262, 0.6327], ["O", 0.6228, 0.8513, 0.8878], ["P", 0.5204, 0.432, 0.7626], ["O", 0.6143, 0.6384, 0.9815], ["La", 0.1508, 0.1693, 0.5948], ["O", 0.143, 0.647, 0.9789], ["O", 0.9426, 0.3298, 0.7609], ["O", 0.813, 0.2605, 0.6147], ["La", 0.3359, 0.2156, 0.6852], ["La", 0.6806, 0.0822, 0.5258], ["P", 0.4928, 0.1453, 0.6025], ["O", 0.624, 0.9158, 0.7564], ["P", 0.7458, 0.8965, 0.7746], ["O", 0.7766, 0.9553, 0.815], ["O", 0.8238, 0.678, 0.9018], ["P", 0.3617, 0.9626, 0.7455], ["P", 0.0996, 0.0033, 0.738], ["O", 0.7477, 0.681, 0.5519], ["La", 0.6601, 0.055, 0.7042], ["O", 0.5954, 0.4453, 0.7196], ["O", 0.524, 0.6051, 0.6713], ["O", 0.2175, 0.2165, 0.4756], ["O", 0.2483, 0.4722, 0.8038], ["O", 0.9737, 0.5124, 0.9135], ["La", 0.3774, 0.7227, 0.7927], ["O", 0.5479, 0.5774, 0.4621], ["O", 0.3897, 0.0538, 0.8883], ["O", 0.0815, 0.9004, 0.7106], ["O", 0.1742, 0.9439, 0.592], ["O", 0.7809, 0.7649, 0.7756], ["P", 0.1509, 0.0974, 0.4816], ["O", 0.8669, 0.5357, 0.7749], ["O", 0.7867, 0.4734, 0.875], ["P", 0.8462, 0.5478, 0.9086], ["P", 0.9634, 0.447, 0.7827], ["La", 0.0169, 0.3176, 0.6917], ["O", 0.2383, 0.4324, 0.9499], ["O", 0.3803, 0.3802, 0.4481], ["O", 0.9075, 0.263, 0.966], ["O", 0.7572, 0.2429, 0.829], ["O", 0.7613, 0.0466, 0.6346], ["P", 0.9776, 0.5835, 0.6571], ["La", 0.0235, 0.5319, 0.5473], ["O", 0.2168, 0.3575, 0.7363], ["P", 0.8664, 0.3032, 0.5728], ["O", 0.5216, 0.5597, 0.7797], ["P", 0.5372, 0.4719, 0.6765], ["O", 0.365, 0.1831, 0.5991], ["O", 0.3744, 0.8768, 0.6206], ["O", 0.9459, 0.091, 0.8664], ["O", 0.7338, 0.0839, 0.9064], ["La", 0.9081, 0.1217, 0.7901], ["O", 0.3564, 0.8388, 0.728], ["O", 0.0879, 0.8656, 0.8622], ["O", 0.1693, 0.7573, 0.7994], ["O", 0.1264, 0.1472, 0.9895], ["O", 0.116, 0.0855, 0.5256], ["O", 0.5568, 0.9572, 0.4841], ["O", 0.9768, 0.7039, 0.8274], ["O", 0.5045, 0.0118, 0.5814], ["O", 0.4101, 0.7867, 0.8691], ["O", 0.4158, 0.4137, 0.6763], ["O", 0.9465, 0.7462, 0.5251], ["O", 0.0001, 0.429, 0.8255], ["O", 0.2396, 0.0367, 0.74], ["O", 0.1067, 0.1765, 0.8248], ["La", 0.1521, 0.4562, 0.8754], ["O", 0.3412, 0.5749, 0.604], ["La", 0.8259, 0.2572, 0.9028], ["O", 0.1753, 0.2684, 0.654], ["O", 0.6226, 0.4233, 0.6455], ["P", 0.4453, 0.8849, 0.5802], ["O", 0.7794, 0.4953, 0.9478], ["O", 0.5706, 0.7646, 0.8205], ["O", 0.3759, 0.953, 0.7911], ["O", 0.7827, 0.8971, 0.5338], ["O", 0.8892, 0.4791, 0.6634], ["O", 0.4048, 0.8307, 0.4436], ["O", 0.7547, 0.7381, 0.4817], ["La", 0.3379, 0.1477, 0.8319], ["O", 0.6368, 0.3832, 0.7894], ["P", 0.5444, 0.7594, 0.8669], ["O", 0.9464, 0.6234, 0.6133], ["O", 0.1879, 0.6701, 0.5597], ["P", 0.6532, 0.2445, 0.8001], ["O", 0.5422, 0.7959, 0.5791], ["O", 0.6904, 0.1768, 0.4647], ["O", 0.0196, 0.5115, 0.4801], ["O", 0.3831, 0.6008, 0.5309], ["P", 0.8462, 0.1458, 0.6419], ["O", 0.162, 0.076, 0.8896], ["O", 0.458, 0.8297, 0.9581], ["La", 0.5541, 0.0151, 0.9272], ["O", 0.1734, 0.6678, 0.8678], ["O", 0.0724, 0.5101, 0.7575], ["O", 0.4437, 0.0499, 0.7242], ["O", 0.8153, 0.4275, 0.5668], ["O", 0.1031, 0.5345, 0.6614], ["O", 0.5748, 0.6337, 0.8782], ["O", 0.0003, 0.3209, 0.5767], ["P", 0.236, 0.9139, 0.6318], ["La", 0.151, 0.8484, 0.5259], ["La", 0.8487, 0.8999, 0.8998], ["P", 0.814, 0.77, 0.5255], ["O", 0.0475, 0.123, 0.727], ["O", 0.1958, 0.8013, 0.6505], ["O", 0.8295, 0.9583, 0.7426], ["O", 0.0228, 0.8379, 0.9472], ["O", 0.8632, 0.36, 0.4456], ["O", 0.0503, 0.2634, 0.8935], ["O", 0.5374, 0.202, 0.8164], ["O", 0.692, 0.1828, 0.761], ["O", 0.5794, 0.2064, 0.5755], ["O", 0.2203, 0.9905, 0.4685], ["O", 0.3671, 0.8749, 0.5433], ["O", 0.8355, 0.2142, 0.5411], ["O", 0.1996, 0.7296, 0.4728], ["O", 0.8291, 0.1927, 0.685], ["La", 0.3029, 0.6319, 0.668], ["P", 0.0984, 0.7475, 0.84], ["La", 0.2801, 0.2185, 0.9341], ["O", 0.036, 0.105, 0.4551], ["P", 0.069, 0.1505, 0.8683], ["La", 0.2513, 0.8779, 0.9086], ["O", 0.2881, 0.0054, 0.962]]}, "definitions": "The barrier for holes is the channel's valence edge less the insulator's, and that for electrons is the insulator's conduction edge less the channel's. By our own rule, the glass's valence edge passes over one filled level for every 20 anions, which in oxides usually puts it 0.2 to 0.7 eV under the highest, and with nitrogen can put it further. Its conduction edge passes over up to as many empty levels that are spread over fewer than ten atoms.", "run_times": ["r²SCAN and HSE06 on the channel's crystal in our DFT code (8 atoms): 44 s on 16 vCPUs (Intel Xeon).", "melt, quench and vibrations of the glass with PET-MAD, 6 runs (102 atoms): 2,076 to 2,611 s each on 4 vCPUs (AMD EPYC).", "r²SCAN relaxation of the glass in our DFT code, 6 runs (102 atoms): 250 to 768 s each on 16 vCPUs (AMD EPYC, Intel Xeon).", "levels of the glass in our DFT code, once with HSE06 and twice with dielectric-dependent PBE0, 6 runs (102 atoms): 249 to 305 s each on 16 vCPUs (AMD EPYC).", "melt and quench of the insulator on the channel with PET-MAD, 10 runs (230 atoms): 786 to 1,246 s each on 16 vCPUs (AMD EPYC, Intel Xeon).", "r²SCAN relaxation of the stack in our DFT code, 10 runs (230 atoms): 304 to 560 s each on 16 vCPUs (AMD EPYC, Intel Xeon)."]}